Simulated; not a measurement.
{"formula": "Sc3GeN", "space_group": "Cmcm", "property": "relaxed structure and formation energy", "method": {"name": "r²SCAN", "program": "dft", "known_error": "On compounds other than oxides and halides in our tests, it missed measured formation enthalpies by 0.06 eV per atom and volumes by 1.6% on average. Its competing phases and elements may have used any of our builds. Put on one zero, their energies agreed within 0.13 meV per atom in nine of ten, but about one magnetic run in fifty ended in another state."}, "notes": ["A learned potential took the relaxation's first steps, and DFT finished it. No distortion of lower symmetry was looked for, except any that an order of spins or orbitals brings, so the crystal may be unstable against one.", "The hull is built from a list of measured and predicted phases of these elements, in the same method. Most of those were relaxed by a learned potential and then loosely by DFT, which in a few left the potential's cell as it was.", "In our tests the cohesive energies of 22 transition metals missed by 0.4 eV per atom on average, and a compound carries its elements' errors in proportion.", "The states at the Fermi level are averaged over about 0.1 eV.", "A label such as Sc1 counts that element's sites, in the structure's order.", "The formation energy is relative to hcp Sc (ferromagnetic in r²SCAN, unlike the real metal; the moments lower that metal by about 40 meV per Sc atom), diamond Ge and N₂ molecules.", "Our list of phases has no other structure of this formula, so none was compared."], "values": {"formation_energy_eV_per_atom": -1.302, "energy_above_hull_meV_per_atom": 69, "cohesive_energy_eV_per_atom": 5.45, "band_gap_eV": 0.0, "states_at_fermi_level_per_eV_per_atom": 0.62, "unenhanced_sommerfeld_coefficient_mJ_per_K2_per_mol_of_atoms": 1.46, "density_g_per_cm3": 4.4, "volume_Å3_per_atom": 16.72, "magnetic_order": "none", "dimensions_of_bonding": 3, "is_polar": false, "nearest_neighbours_Å": {"Sc–N": 2.23, "Sc–Ge": 2.84}, "neighbours": {"Sc1": "2 N at 2.23 Å (153° apart), 3 Ge (2 at 2.84 and 1 at 3.43 Å) and 10 Sc (4 at 3.12, 4 at 3.20 and 2 at 3.37 Å)", "Sc2": "2 N at 2.24 Å (98° apart), 3 Ge (2 at 2.85 and 1 at 2.93 Å) and 10 Sc at 2.95 to 3.53 Å", "Ge": "9 Sc (8 at 2.84 to 2.93 and 1 at 3.43 Å) and 2 Ge at 3.37 Å", "N": "6 Sc (2 at 2.23 and 4 at 2.24 Å) [NSc₆ octahedron, angles 82 to 98°]"}, "lowest_mixture_of_other_formulas": [{"formula": "Sc5Ge3", "space_group": "P6_3/mcm", "share_of_atoms": 0.533, "formation_energy_eV_per_atom": -0.919, "structure_is_from": "the Materials Project"}, {"formula": "Sc6N5", "space_group": "C2/m", "share_of_atoms": 0.44, "formation_energy_eV_per_atom": -2.002, "structure_is_from": "Alexandria"}, {"formula": "Sc", "share_of_atoms": 0.027}], "energy_above_that_mixture_meV_per_atom": 69}, "structure": {"cell": {"a": 3.371, "b": 11.435, "c": 8.673}, "sites": [["Sc", "4c", 0, 0.0463, 0.25], ["Sc", "8f", 0, 0.3758, 0.0466], ["Ge", "4c", 0, 0.7464, 0.25], ["N", "4a", 0, 0, 0]], "relaxed_in": "r²SCAN", "before_relaxation": {"source": "a calculated one from the Alexandria database", "space_group": "Cmcm", "cell": {"a": 3.356, "b": 11.493, "c": 8.757}, "sites": [["Sc", "4c", 0, 0.0447, 0.25], ["Sc", "8f", 0, 0.3752, 0.044], ["Ge", "4c", 0, 0.7466, 0.25], ["N", "4a", 0, 0, 0]]}}, "notes_on_the_results": {"notes": ["No lower state came from starting with parallel or opposed spins. The first, coarse run had moments, which died in the relaxation."]}, "run_times": {"relaxation_and_ground_state": ["The learned potential PET-MAD, first guess at the structure, which DFT may not use (10 atoms): 13 s on 4 vCPUs (Intel Xeon).", "r²SCAN single point, 10 runs (10 atoms): from 10 s (192 k-points, light settings) to 58 s (180 k-points, spin-polarised, light settings) on 4 vCPUs (AMD EPYC), summing to 4.1 min.", "r²SCAN single point, 3 runs (spin-polarised, light settings): from 12 s to 13 s (both of those: 20 atoms, 96 k-points) on 16 vCPUs (AMD EPYC), summing to 37 s.", "r²SCAN relaxation, 3 runs (10 atoms): from 15 s (576 k-points, 4 steps) to 26 s (288 k-points, spin-polarised, 6 steps) on 16 vCPUs (AMD EPYC), summing to 60 s.", "r²SCAN single point with band energies (10 atoms, 288 k-points, bands at 238 k-points): 11 s on 16 vCPUs (AMD EPYC).", "Together these used 46 vCPU-minutes."]}}